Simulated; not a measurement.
{"formula": "Sm2Fe3Si5", "space_group": "P4/mnc", "property": "magnetic ground state among collinear orders", "method": {"name": "r²SCAN", "program": "our DFT code", "known_error": "On metals of V to Ni other than oxides and halides in our tests, it told rightly whether a magnet has a net moment or is an antiferromagnet in 82 of 96, made strong magnets' net moments 14% too large on average, and gave moments to 13 of 22 that have no magnetic order. Its competing phases and elements may have used any of our builds. Put on one zero, their energies agreed within 0.13 meV per atom in nine of ten, but about one magnetic run in fifty ended in another state."}, "notes": ["The moments are spins alone, and a site's is that within a sphere whose radius is about 0.4 of its atom's shortest bond.", "A label such as Fe1 counts that element's sites, in the structure's order.", "Sm is calculated as trivalent, with its 4f electrons held in the core, so their moment and levels are left out. Its PAW file is pslibrary's, regenerated with an added f projector that was set by agreement with VASP.", "r²SCAN puts the magnetic metals Cr, Fe and Co too low in energy beside many of their compounds, so one that has been made can seem unstable, most of all where that element is among its competing phases.", "Plain r²SCAN's moments in the antiferromagnetic metals that we tested were about right where the measured ones are large, but 1 to 2 μB too high where those are about 2 μB or less. Plain r²SCAN also gives moments, small or large, to many metals that have no magnetic order."], "caution": "Some of these results are doubtful; see the notes after them.", "values": {"magnetic_order_without_4f_moments": "antiferromagnetic", "kind_of_order_is_decided_in_this_method": false, "net_moment_without_4f_moments_μB_per_formula_unit": 0.0, "site_moments_without_4f_moments_μB": {"Fe1": [1.06, -1.06], "Fe2": [0.99, -0.99, 0.89, -0.89]}, "list_of_orders": [{"order": "spins opposed in none of the Fe1–Fe1 pairs at 2.80 Å, half of the Fe2–Fe2 pairs at 2.83 Å, half of the Fe1–Fe2 pairs at 4.13 Å and half of the Fe1–Fe1 pairs at 7.34 Å", "energy_meV_per_magnetic_atom": -10.8}, {"order": "the ground state's order (spins opposed in all of the Fe1–Fe1 pairs at 2.80 Å, half of the Fe2–Fe2 pairs at 2.83 Å, half of the Fe1–Fe2 pairs at 4.13 Å and none of the Fe1–Fe1 pairs at 7.34 Å)", "energy_meV_per_magnetic_atom": -9.8}, {"order": "spins opposed in all of the Fe1–Fe1 pairs at 2.80 Å, all of the Fe2–Fe2 pairs at 2.83 Å, half of the Fe1–Fe2 pairs at 4.13 Å and none of the Fe1–Fe1 pairs at 7.34 Å", "energy_meV_per_magnetic_atom": -9.2}, {"order": "spins opposed in none of the Fe1–Fe1 pairs at 2.80 Å, none of the Fe2–Fe2 pairs at 2.83 Å, all of the Fe1–Fe2 pairs at 4.13 Å and none of the Fe1–Fe1 pairs at 7.34 Å (0.4 to 0.9 μB on Fe)", "energy_meV_per_magnetic_atom": 0}]}, "structure": {"cell": {"a": 10.403, "c": 5.614}, "sites": [["Sm", "8h", 0.0683, 0.2364, 0], ["Fe", "4d", 0, 0.5, 0.25], ["Fe", "8h", 0.3527, 0.624, 0], ["Si", "4e", 0, 0, 0.2845], ["Si", "8g", 0.1776, 0.6776, 0.25], ["Si", "8h", 0.1784, 0.4823, 0]], "relaxed_in": "r²SCAN", "starting_structure": "a calculated one from the Materials Project"}, "ground_state": {"method": "r²SCAN", "program": "our DFT code", "energy_above_hull_meV_per_atom": 22}, "notes_on_the_results": {"notes": ["By their coarse meshes of k-points, the list's energies can be several meV off.", "The magnetic order is undecided, since the lowest states are too close to rank with confidence. One of them has a net moment of 0.6 μB per formula unit, and the values are for another. Spins are opposed in all of the Fe1–Fe1 pairs at 2.81 Å and in half of the Fe2–Fe2 pairs at 2.83 Å.", "No state is clearly lower than this one, of those found from 58 collinear starts. The list's distances and energies, per Fe, are from rougher runs with fewer k-points, on the structure relaxed from parallel spins. With the two compared states relaxed and with the full k-points, this state lies 11.6 meV per Fe below the state that parallel spins led to. Some spins of a parallel start turned over by themselves, so there is no relaxed parallel state to compare with. The list leaves out further states, from −8.3 up.", "In its magnetic order, a distortion shifts atoms by up to 0.02 Å, which is averaged out in the structure that is given."]}}